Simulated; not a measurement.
{"formula": "IrInSn2", "space_group": "Cmcm", "property": "Mössbauer parameters", "of": {"nucleus": "193Ir"}, "method": {"name": "r²SCAN", "program": "dft", "known_error": "These runs use's own PAW data, which differ from the ground state's."}, "notes": ["Spin–orbit coupling is left out, which can move the gradients at and beside Ir, In and Sn. In our tests it moved some heavy elements' by next to nothing, and Bi's in Bi₂Se₃ by over half.", "The remaining notes are on the crystal's structure and ground state.", "r²SCAN puts grey tin, the reference for Sn, about 0.1 eV per atom too far below white tin, the metal (against the real difference in Mehl et al., arXiv:2010.07168). So a metal's formation energy can be about 0.1 eV too high for each Sn atom, as our fit to measured intermetallics also finds, with a wide scatter. That changes its energy above the hull only where elemental Sn is a competing phase."], "structure": {"cell": {"a": 4.207, "b": 9.622, "c": 8.501}, "sites": [["Ir", "4c", 0, 0.2153, 0.25], ["In", "4c", 0, 0.9261, 0.25], ["Sn", "8f", 0, 0.357, 0.5496]], "relaxed_in": "r²SCAN", "starting_structure": "a calculated one from the Alexandria database"}, "values": {"sites": {"Ir": {"isomer_shift_mm_per_s": -0.67, "quadrupole_splitting_mm_per_s": -0.63, "Vzz_1e21_V_per_m2": -3.73, "asymmetry": 0.8, "Vzz_axis": "along a"}}}, "ground_state": {"method": "r²SCAN", "program": "dft", "energy_above_hull_meV_per_atom": 129, "magnetic_order": "none"}, "notes_on_the_results": {"notes": ["The parameters are for atoms at rest. Velocities are for the γ ray of 73 keV. The splitting has the sign of eQVzz, for the ground level's tabulated quadrupole moment Q of +751 mb (Stone, IAEA, INDC(NDS)-0833, 2021).", "By Löwdin's projections in the DFT code, Ir's d orbitals hold 8.18 electrons, and dxy + dx²−y² − (dxz + dyz)/2 − dz² is −0.01, with z along the axis of Vzz. These counts move charge from anions to cations, so they compare only between sites with like neighbours, and to about 0.03 electron. A positive imbalance makes Vzz more positive, but uneven p orbitals, which aren't counted, often outweigh it.", "The isomer shift is against Ir metal, from the density at the nucleus by a straight line that is fitted to the measured shifts of 7 sites. So few sites make the known error itself unsure, and five of them are complex ions, which we calculated in salts of our own choice."]}, "run_times": {"this_property": ["r²SCAN single point with electric field gradients (8 atoms, 2,520 k-points): 43 s on 4 vCPUs (Intel Xeon).", "r²SCAN single point with electric field gradients on a coarser k-mesh as a check (8 atoms, 1,080 k-points): 64 s on 4 vCPUs (Intel Xeon).", "r²SCAN single point (8 atoms, 576 k-points): 30 s on 4 vCPUs (AMD EPYC).", "Together these used 9.1 vCPU-minutes."]}}